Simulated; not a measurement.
{"formula": "Mn3N2", "space_group": "I4/mmm", "property": "surface energy and work function", "of": {"face": "(1 1 2)", "termination": "MnN, with Mn at 0.65 Å beneath it as cut"}, "method": {"name": "r²SCAN on a slab", "program": "dft", "known_error": "In our r²SCAN tests on four faces of Fe and Ni, work functions were 0.25 to 1.0 eV too low, and Fe's mean surface energy matched measurement; other magnets' are untested."}, "notes": ["The slab was started in the crystal's magnetic order, and no other was tried at the face.", "The surface stress is rough: in our test on one face of a metal, it went from 0.8 to 1.9 N/m with the mesh and the thickness.", "The moments are sizes, for each element's outermost atoms, however deep those lie. Each is within a sphere whose radius is about 0.4 of its atom's shortest bond, so a change in that bond at the face changes the value by that alone.", "The cut breaks 52.4 Mn–Mn (2.90 to 2.96 Å) and 22.4 Mn–N (2.09 to 2.10 Å) bonds per nm², for the two new faces together.", "The slab is bare and stoichiometric. A learned potential (PET-OMat) chose its cut and starting positions, from which r²SCAN relaxed it. A reconstruction may have been missed, and no other thickness was tried.", "The remaining notes are on the crystal's structure and ground state.", "r²SCAN can give a metal moments that are too large, or that the real one lacks, and can choose the wrong order.", "r²SCAN's large moments on Mn made several metals' volumes over 5% too large in our tests."], "values": {"surface_energy_J_per_m2": 1.54, "work_function_eV": 3.85, "tensile_surface_stress_averaged_over_directions_N_per_m": 2.5, "outer_atoms_move_out_from_slab_middle_A": {"N": -0.07, "Mn": -0.04}, "moment_within_spheres_of_topmost_atoms_μB": {"Mn": 3.75}, "their_moment_within_spheres_in_the_crystal_μB": {"Mn": 3.39}}, "structure": {"cell": {"a": 2.961, "c": 12.063}, "sites": [["Mn", "2a", 0, 0, 0], ["Mn", "4e", 0, 0, 0.3336], ["N", "4e", 0, 0, 0.1603]], "relaxed_in": "r²SCAN", "starting_structure": "a calculated one from the Materials Project", "slab": {"atoms": 60, "thickness_A": 11.9, "surface_cell": {"a": 4.19, "b": 12.77, "gamma": 90.0}}}, "ground_state": {"method": "r²SCAN", "program": "dft", "energy_above_hull_meV_per_atom": 0, "magnetic_order": "antiferromagnetic"}, "run_times": {"this_property": ["The learned potential PET-OMat, first guess at the structure, which DFT may not use (10 atoms): 6 s on 4 vCPUs (AMD EPYC).", "The learned potential PET-OMat, screening and relaxations of candidate slabs, 3 runs (at most 96 atoms): from 33 s (1 face) to 2.2 min (12 faces) on 16 vCPUs (AMD EPYC), summing to 3.4 min.", "r²SCAN relaxation in a fixed cell, 3 runs (spin-polarised, cell with vacuum): from 34 s (10 atoms, 169 k-points, 5 steps) to 33 min (60 atoms, 27 k-points, 7 steps) on 16 vCPUs, summing to 46 min.", "r²SCAN single point (10 atoms, 361 k-points, spin-polarised, cell with vacuum): 87 s on 4 vCPUs (AMD EPYC).", "r²SCAN single point, 5 runs (spin-polarised): from 19 s (10 atoms, 2,166 k-points) to 11 min (60 atoms, 65 k-points, cell with vacuum) on 16 vCPUs (AMD EPYC), summing to 21 min.", "Together these used 19 vCPU-hours.", "These runs were for 3 cuts of its faces together."]}}